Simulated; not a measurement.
{"formula": "Cu2MnAlSe4", "space_group": "I-4", "property": "orbital make-up of the electronic states", "method": {"name": "r²SCAN, with Löwdin's projections of the states", "program": "our DFT code", "known_error": "In our tests on 61 crystals, our DFT code and VASP agreed within 0.05 eV on a centre and 1 point on a share nine times in ten, but another choice of orbitals often changes a share by 10 to 60% of itself, and typically moves a centre by 0.1 eV, or by 0.3 for an early metal's d and 0.7 for a metal's p."}, "notes": ["Our DFT code projects the states on free atoms' orbitals, made orthogonal by Löwdin's method, and our own script averages over energy, so counts and shares are approximate.", "A shell's centre is the mean energy of the middle 80% of its filled states, over all its element's atoms, and its marks are the means around their 10% and 90% points. Its count includes its share of the bonds, so a formally empty shell has one too.", "Energies are from the Fermi level, and states are counted down to −12 eV, or −17 for Al 3p and Se 4p. A shell may have gaps between its marks, so its centre is a mean and needn't be a level. Weight in a distant band can pull a mark far out, and the centre too.", "Densities of states are of both spins, and are converged to about 5%, except beside narrow peaks and in dips. Those at the Fermi level are averaged over about 0.1 eV, so beside a steep edge they take in its tail.", "The rest of the states lies in shells that aren't named, such as most elements' outer s, or in no orbital, as between the atoms. Most metals' empty p shells aren't projected on, so their neighbours' counts and shares take in part of that weight.", "These states are calculated without spin–orbit coupling, which would split Se 4p.", "The remaining notes are on the crystal's structure and ground state.", "Without a U, r²SCAN can turn an insulating sulfide or selenide with moments into a metal, as r²SCAN did GaV₄S₈ in our tests, though most such metals had no gap in HSE06 either.", "r²SCAN can give a metal moments that are too large, or that the real one lacks, and can choose the wrong order."], "caution": "The crystal's structure or ground state is in some doubt; see the notes after the results.", "structure": {"cell": {"a": 5.587, "c": 11.284}, "sites": [["Cu", "2a", 0, 0, 0], ["Cu", "2c", 0, 0.5, 0.25], ["Mn", "2b", 0, 0, 0.5], ["Al", "2d", 0, 0.5, 0.75], ["Se", "8g", 0.2437, 0.2426, 0.1282]], "relaxed_in": "r²SCAN", "starting_structure": "a calculated one, made by putting other elements into a structure from the Materials Project or the Crystallography Open Database and relaxing it with the learned potential PET-OMat"}, "values": {"filled_shells": {"Cu 3d": {"electrons_per_atom": 9.7, "centre_eV": -2.0, "lower_mark_eV": -3.6, "upper_mark_eV": -0.8}, "Mn 3d": {"electrons_per_atom": 5.3, "centre_eV": -3.09, "lower_mark_eV": -4.4, "upper_mark_eV": -1.3}, "Al 3p": {"electrons_per_atom": 1.7, "centre_eV": null, "lower_mark_eV": null, "upper_mark_eV": -1.7}, "Se 4p": {"electrons_per_atom": 4.8, "centre_eV": -3.35, "lower_mark_eV": -5.3, "upper_mark_eV": -0.8}}, "states_at_the_fermi_level_per_eV_per_atom": 0.4, "mean_states_per_eV_per_atom_in_ranges_from_the_fermi_level": {"−1.5 to 0 eV": 0.91, "−0.3 to 0 eV": 0.33, "0 to 0.3 eV": 0.33, "0 to 1.5 eV": 0.083}, "shares_at_the_fermi_level_percent": {"Se 4p": 54, "Cu 3d": 34, "Mn 3d": 7, "Al 3p": 1, "the rest": 4}, "states_at_the_fermi_level_per_eV_per_atom_of_its_element": {"Cu 3d": 0.56, "Mn 3d": 0.22, "Al 3p": 0.032, "Se 4p": 0.43}}, "ground_state": {"method": "r²SCAN", "program": "our DFT code", "energy_above_hull_meV_per_atom": 8, "magnetic_order": "ferromagnetic"}, "notes_on_the_results": {"notes": ["Part of Al 3p lies far down, among the s bands, which pull its lower mark down to −13.5 eV, and can pull its centre too, which comes out at −6.59 eV, so neither is given as a value.", "Within 1.5 eV of the Fermi level the density of states, per eV and atom and averaged over about 0.1 eV, is highest (1.48) at −1.40 eV. It stays above half of that from −2.33 to −0.43 eV, which reaches beyond those 1.5 eV. Within 1.5 eV of the Fermi level it is lowest (0.000) at +1.15 eV.", "The remaining notes are on the crystal's structure and ground state.", "The Mn ions lie on a symmetry axis and, by a rough count from the net moment, may have their d level partly filled. Uniform strains that split it led to no clearly lower state, but no run started from a Jahn–Teller distortion that alternates from ion to ion. So r²SCAN could have missed a gap that needs such a distortion, or an order of the orbitals or charges."]}, "run_times": {"this_property": ["Our DFT code, r²SCAN single point with density of states (8 atoms, 7×7×7 k-mesh, 13×13×13 k-mesh for the density of states, spin-polarised): 83 s on 16 vCPUs (AMD EPYC)."]}}